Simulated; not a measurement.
{"formula": "CuAsTe", "space_group": "C2/m", "property": "orbital make-up of the electronic states", "method": {"name": "r²SCAN, with Löwdin's projections of the states", "program": "our DFT code", "known_error": "In our tests on 61 crystals, our DFT code and VASP agreed within 0.05 eV on a centre and 1 point on a share nine times in ten, but another choice of orbitals often changes a share by 10 to 60% of itself, and typically moves a centre by 0.1 eV, or by 0.3 for an early metal's d and 0.7 for a metal's p."}, "notes": ["Our DFT code projects the states on free atoms' orbitals, made orthogonal by Löwdin's method, and our own script averages over energy, so counts and shares are approximate.", "A shell's centre is the mean energy of the middle 80% of its filled states, over all its element's atoms, and its marks are the means around their 10% and 90% points. Its count includes its share of the bonds, so a formally empty shell has one too.", "Energies are from the Fermi level, and states are counted down to −12 eV, or −17 for As 4s, As 4p, Te 5s and Te 5p. A shell may have gaps between its marks, so its centre is a mean and needn't be a level. Weight in a distant band can pull a mark far out, and the centre too.", "Densities of states are of both spins, and are converged to about 5%, except beside narrow peaks and in dips. Those at the Fermi level are averaged over about 0.1 eV, so beside a steep edge they take in its tail.", "The rest of the states lies in shells that aren't named, such as most elements' outer s, or in no orbital, as between the atoms. Most metals' empty p shells aren't projected on, so their neighbours' counts and shares take in part of that weight.", "These states are calculated without spin–orbit coupling, which would split Te 5p."], "caution": "The crystal's structure or ground state is in some doubt; see the notes after the results.", "structure": {"cell": {"a": 6.012, "b": 12.913, "c": 3.99, "beta": 109.35}, "sites": [["Cu", "4g", 0, 0.1562, 0], ["As", "4i", 0.1392, 0, 0.8136], ["Te", "4h", 0, 0.2802, 0.5]], "relaxed_in": "r²SCAN", "starting_structure": "a calculated one from the Alexandria database"}, "values": {"filled_shells": {"Cu 3d": {"electrons_per_atom": 9.7, "centre_eV": -2.91, "lower_mark_eV": -4.0, "upper_mark_eV": -1.7}, "As 4s": {"electrons_per_atom": 1.8, "centre_eV": -10.31, "lower_mark_eV": -13.1, "upper_mark_eV": -4.3}, "As 4p": {"electrons_per_atom": 3.4, "centre_eV": -2.88, "lower_mark_eV": -7.0, "upper_mark_eV": -0.6}, "Te 5s": {"electrons_per_atom": 1.9, "centre_eV": -11.13, "lower_mark_eV": -12.5, "upper_mark_eV": -6.5}, "Te 5p": {"electrons_per_atom": 4.3, "centre_eV": -2.74, "lower_mark_eV": -5.4, "upper_mark_eV": -0.5}}, "states_at_the_fermi_level_per_eV_per_atom": 0.34, "mean_states_per_eV_per_atom_in_ranges_from_the_fermi_level": {"−1.5 to 0 eV": 0.75, "−0.3 to 0 eV": 0.5, "0 to 0.3 eV": 0.17, "0 to 1.5 eV": 0.24}, "shares_at_the_fermi_level_percent": {"Te 5p": 49, "As 4p": 32, "Cu 3d": 12, "As 4s": 2, "Te 5s": 1, "the rest": 4}, "states_at_the_fermi_level_per_eV_per_atom_of_its_element": {"Cu 3d": 0.12, "As 4s": 0.024, "As 4p": 0.33, "Te 5s": 0.011, "Te 5p": 0.5}}, "ground_state": {"method": "r²SCAN", "program": "our DFT code", "energy_above_hull_meV_per_atom": 103, "magnetic_order": "none"}, "notes_on_the_results": {"notes": ["Within 1.5 eV of the Fermi level the density of states, per eV and atom and averaged over about 0.1 eV, is highest (1.01) at −1.00 eV. Within 1.5 eV of the Fermi level it is lowest (0.12) at +0.25 eV.", "The remaining notes are on the crystal's structure and ground state.", "The crystal lies 103 meV per atom above another structure of this formula, one from the Materials Project in space group Pnma."]}, "run_times": {"this_property": ["Our DFT code, r²SCAN single point with density of states (6 atoms, 490 k-points, 2,873-point k-mesh for the density of states): 28 s on 16 vCPUs (AMD EPYC)."]}}